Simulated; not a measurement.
{"formula": "BiMnSe2Cl", "space_group": "C2/m", "property": "refractive index and optical absorption", "method": {"name": "r²SCAN+rVV10 by independent particles, moved to HSE06's gap, without excitons, local fields, phonons or spin–orbit coupling", "program": "dft", "known_error": "We have no test on magnets, and in our tests on 54 other crystals with direct gaps over 1.2 eV, it missed the refractive index measured below the gap by 3% on average."}, "notes": ["In a magnet one shift for all transitions is crude, and those within an ion's own shell, which colour many such crystals, are missing. If p, d or f levels of Bi form a band edge, spin–orbit coupling mixes them, which can brighten a weak or forbidden transition, though not one that parity forbids, and can shrink the spread between polarisations.", "The onsets share the error of HSE06's gap. In our tests on 44 magnetic insulators of 3d metals, HSE06 missed the measured gap, mostly an edge of absorption, by 0.7 eV on average, and was usually too wide.", "The remaining notes are on the crystal's structure and ground state.", "Without spin–orbit coupling, the gap in r²SCAN+rVV10 of a compound of Pb, Bi or Po can be far wider than the real one, as it is in PbTe and Bi₂Te₃.", "With spin–orbit coupling a gap in r²SCAN+rVV10 is usually too narrow, so it needn't be nearer the real one than the gap without.", "r²SCAN+rVV10 can choose the wrong magnetic order, or give one to a crystal that really has none."], "caution": "Some of these results are doubtful; see the notes after them.", "values": {"refractive_index_at_long_wavelengths": 2.97, "electronic_permittivity": 8.8, "refractive_index_at_589_nm": 3.46, "refractive_index_at_589_nm_by_polarisation": {"at 25° from c": 3.01, "at 32° from b": 3.63, "at 38° from a": 3.7}, "birefringence_at_long_wavelengths": 0.412, "birefringence_at_589_nm": 0.69, "abbe_number": null, "onset_of_direct_absorption_at_1_per_μm_eV": 2.23, "onset_above_band_gap_eV": 0.32, "onset_of_direct_absorption_at_10_per_μm_eV": 2.55, "direct_absorption_at_589_nm_per_μm": 0.22, "efficiency_of_an_ideal_solar_cell_0.5_μm_thick_by_direct_absorption_percent": 15.8}, "structure": {"cell": {"a": 12.859, "b": 3.967, "c": 9.713, "beta": 92.49}, "sites": [["Bi", "4i", 0.2756, 0, 0.2943], ["Mn", "2a", 0, 0, 0], ["Mn", "2c", 0, 0, 0.5], ["Se", "4i", 0.0762, 0, 0.7532], ["Se", "4i", 0.365, 0, 0.5549], ["Cl", "4i", 0.3762, 0, 0.9312]], "relaxed_in": "r²SCAN+rVV10", "starting_structure": "a calculated one, made by putting other elements into a structure from the Materials Project or the Crystallography Open Database and relaxing it with the learned potential PET-OMat"}, "ground_state": {"method": "r²SCAN+rVV10", "program": "dft", "energy_above_hull_meV_per_atom": 15, "magnetic_order": "antiferromagnetic"}, "notes_on_the_results": {"notes": ["Every transition is moved up by 0.60 eV, which makes the least direct gap 2.02 eV, as in HSE06. The band gap in HSE06 is 1.90 eV, and without phonons nothing is absorbed between the two.", "The transition across r²SCAN+rVV10's least direct gap is forbidden or nearly so: its Kane energy 2|p|²/m is under 0.01 eV. The first transition at that point whose mean Kane energy is 1 eV or more lies 0.86 eV higher.", "Some polarisation reaches 1 per μm at 2.16 eV, and at 2.42 eV all of them do, a spread of 0.25 eV. The first polarisation lies at 49° from a and the last at 11° from c, 71° apart.", "Up to 9 eV, the mean ε₂, smoothed by 0.1 eV, has a peak of 14 at 3.9 eV.", "Light of 589 nm lies above the direct gap, so the index there is the real part of a complex one, which we haven't tested and which can change fast with the wavelength. The mean index rises by 0.6149 from 656 to 486 nm, for an Abbe number of 4.0, which doesn't count, since the crystal absorbs at or near those wavelengths.", "Sunlight (AM1.5G) offers 16.9 mA/cm² above the band gap of 1.90 eV, of which a film 500 nm thick on a mirror, with no reflection at its front, absorbs 10.8 by direct transitions. With only the radiative loss of a perfect absorber with that gap, a film's efficiency would be 15.8%.", "Spin–orbit coupling, which is left out, narrows the band gap by an estimated 0.49 eV, and may move the onsets by as much. The absorption at 589 nm could then be much stronger. A solar cell's efficiency could be far from this one.", "The remaining notes are on the crystal's structure and ground state.", "The ground state's band edges weren't searched for again with spin–orbit coupling, so its gap with that may be too wide."]}, "run_times": {"this_property": ["HSE06 single point with band energies (20 atoms, 18 k-points, bands at 5 k-points, spin-polarised): 39 s on 16 vCPUs (AMD EPYC).", "r²SCAN+rVV10 single point with independent-particle optics (20 atoms, 96 k-points, 249 bands, k·p interpolation between the k-points, spin-polarised): 1.9 min on 16 vCPUs (AMD EPYC).", "r²SCAN+rVV10 single point with independent-particle optics (20 atoms, 96 k-points, 1 k-point for the optics, 50 empty bands, spin-polarised): 64 s on 16 vCPUs (AMD EPYC).", "Together these used 58 vCPU-minutes."]}}